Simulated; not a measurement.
{"formula": "NiRh3Ge4", "space_group": "Pm", "property": "relaxed structure and formation energy", "method": {"name": "r²SCAN", "program": "dft", "known_error": "On alloys and other crystals with few anions or none in our tests, it missed measured formation enthalpies by 0.05 eV per atom and volumes by 1.5% on average. Its competing phases and elements may have used any of our builds. Put on one zero, their energies agreed within 0.13 meV per atom in nine of ten, but about one magnetic run in fifty ended in another state."}, "notes": ["A learned potential took the relaxation's first steps, and DFT finished it. No distortion of lower symmetry was looked for, except any that an order of spins or orbitals brings, so the crystal may be unstable against one.", "The hull is built from a list of measured and predicted phases of these elements, in the same method. Most of those were relaxed by a learned potential and then loosely by DFT, which in a few left the potential's cell as it was.", "In our tests the cohesive energies of 22 transition metals missed by 0.4 eV per atom on average, and a compound carries its elements' errors in proportion.", "The states at the Fermi level are averaged over about 0.1 eV.", "A label such as Rh1 counts that element's sites, in the structure's order.", "The formation energy is relative to ferromagnetic fcc Ni, fcc Rh and diamond Ge.", "Our list of phases has no other structure of this formula, so none was compared."], "values": {"formation_energy_eV_per_atom": -0.488, "energy_above_hull_meV_per_atom": 0, "cohesive_energy_eV_per_atom": 5.05, "band_gap_eV": 0.0, "states_at_fermi_level_per_eV_per_atom": 0.3, "unenhanced_sommerfeld_coefficient_mJ_per_K2_per_mol_of_atoms": 0.71, "density_g_per_cm3": 9.26, "volume_Å3_per_atom": 14.75, "magnetic_order": "none", "dimensions_of_bonding": 3, "is_polar": true, "nearest_neighbours_Å": {"Ni–Ge": 2.42, "Rh–Ge": 2.43}, "neighbours": {"Ni": "6 Ge at 2.42 to 2.54 Å and 4 Rh (2 at 2.83 and 2 at 3.04 Å)", "Rh1 and Rh3": "6 Ge at 2.43 to 2.58 Å, 2 Ni at 2.83 to 3.04 Å and 2 Rh at 2.82 to 3.04 Å", "Rh2": "6 Ge at 2.46 to 2.57 Å and 4 Rh (1 at 2.82, 1 at 2.85 and 2 at 3.04 Å)", "Ge1 and Ge2": "5 Rh at 2.43 to 2.53 Å, 1 Ni at 2.42 to 2.54 Å and 2 Ge at 2.85 to 2.86 Å", "Ge3": "4 Rh (1 at 2.43, 2 at 2.46 and 1 at 2.57 Å), 2 Ni at 2.52 Å and 2 Ge at 2.86 Å", "Ge4": "2 Ni at 2.43 Å, 4 Rh (1 at 2.46, 2 at 2.54 and 1 at 2.58 Å) and 2 Ge at 2.85 Å"}, "shortest_distances_of_other_pairs_Å": {"Ni–Ni": 3.4}, "lowest_mixture_of_other_formulas": [{"formula": "RhGe", "space_group": "Pnma", "share_of_atoms": 0.5, "formation_energy_eV_per_atom": -0.558, "structure_is_from": "the Materials Project"}, {"formula": "NiRhGe2", "space_group": "Pmc2_1", "share_of_atoms": 0.5, "formation_energy_eV_per_atom": -0.414, "structure_is_from": "OQMD"}], "energy_above_that_mixture_meV_per_atom": -2}, "structure": {"cell": {"a": 5.529, "b": 3.396, "c": 6.284, "beta": 90.03}, "sites": [["Ni", "1a", 0, 0, 0], ["Rh", "1a", 0.4996, 0, 0.9048], ["Rh", "1b", 0.4952, 0.5, 0.5032], ["Rh", "1b", 0.9928, 0.5, 0.402], ["Ge", "1a", 0.1883, 0, 0.6317], ["Ge", "1a", 0.6882, 0, 0.2702], ["Ge", "1b", 0.3039, 0.5, 0.1299], ["Ge", "1b", 0.8104, 0.5, 0.7798]], "relaxed_in": "r²SCAN", "before_relaxation": {"source": "a calculated one from the Open Quantum Materials Database", "space_group": "Pm", "cell": {"a": 5.588, "b": 3.409, "c": 6.338, "beta": 90.11}, "sites": [["Ni", "1a", 0, 0, 0], ["Rh", "1a", 0.4992, 0, 0.9018], ["Rh", "1b", 0.4936, 0.5, 0.5019], ["Rh", "1b", 0.9914, 0.5, 0.4], ["Ge", "1a", 0.1873, 0, 0.6297], ["Ge", "1a", 0.6874, 0, 0.2686], ["Ge", "1b", 0.3019, 0.5, 0.1282], ["Ge", "1b", 0.8086, 0.5, 0.7785]]}}, "notes_on_the_results": {"notes": ["The relaxed crystal is itself among the listed phases, one from OQMD.", "No lower state came from starting with parallel or opposed spins."]}, "run_times": {"relaxation_and_ground_state": ["The learned potential PET-OMat, first guess at the structure, which DFT may not use (8 atoms): 14 s on 4 vCPUs (AMD EPYC).", "r²SCAN single point, 8 runs (8 atoms): from 16 s (320 k-points, light settings) to 44 s (280 k-points, spin-polarised, light settings) on 4 vCPUs (AMD EPYC), summing to 3.3 min.", "r²SCAN single point, 6 runs: from 16 s (8 atoms, 720 k-points) to 33 s (16 atoms, 144 k-points, spin-polarised, light settings) on 16 vCPUs (AMD EPYC), summing to 2.5 min.", "r²SCAN relaxation (8 atoms, 320 k-points, 6 steps): 19 s on 16 vCPUs (AMD EPYC).", "r²SCAN single point with band energies (8 atoms, 378 k-points, bands at 497 k-points): 26 s on 16 vCPUs (AMD EPYC).", "Together these used 66 vCPU-minutes."]}}